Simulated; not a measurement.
{"series": "Knocking Cu off bare Cu(110), from atom 56", "what_changes": "the kick's angle from the normal, at one azimuth", "about": "These values are gathered from the members' own records, and the series may have further members that aren't given here. A pair of members is compared in the methods that have both. The methods disagree on it if two put it in opposite orders, each by more than any stated margin, and it's otherwise too close to tell if one is within that margin. Signs are counted likewise. A percentage is null where the mean size is within the margin. Agreement between methods doesn't show that they're right.", "quantities": [{"quantity": "the least kick that takes it off, in eV", "methods_and_checks": ["Molecular dynamics in r²SCAN in VASP, on few k-points, with each threshold found to within 3%. Where surfaces are compared, each has one site, chosen for its few bonds to the host, and beside a foreign atom if any is. It needn't be the easiest site. A group's atoms all get the same velocity, and the threshold for a recoil of just one of them could be quite different. A sample was searched again in other functionals. Three thresholds in r²SCAN were checked against electron-beam damage. A threshold's largest part is the energy to free an atom, which was checked by 24 elements' cohesive energies, without zero-point or spin–orbit terms. In r²SCAN those are a mean of 0.36 eV (6%) off, and the differences between elements 0.51 eV (25%), of which 94% have the right sign. The three thresholds meet the marks that were set beforehand, but those differences miss theirs, of 20%, so a comparison between elemental solids is rough."], "members": [{"member": "0°", "r²SCAN": 4.56}, {"member": "25°", "note": "After a weaker kick it comes back while moving fast sideways, and might then bounce off.", "r²SCAN": 6.43}, {"member": "50°", "note": "After a weaker kick it comes back while moving fast sideways, and might then bounce off. Its own record lists doubts.", "r²SCAN": 10.9}]}, {"quantity": "the frozen removal energy, in eV", "methods_and_checks": ["In VASP, on few k-points. The energy to take the kicked atoms far away with every atom frozen, theirs and the slab's, as single points on the r²SCAN structure. The slab and the free atoms are each neutral, and each the lowest that a few starting spins led to. The other methods start from r²SCAN's electronic states, and only rVV10 has long-range dispersion. Nothing relaxes, so it's more than a desorption energy. It can't be measured."], "members": [{"member": "0°", "r²SCAN": 4.24, "r²SCAN+rVV10": 4.48, "PBEsol": 4.43, "RPBE": 3.17}, {"member": "25°", "r²SCAN": 4.24, "r²SCAN+rVV10": 4.48, "PBEsol": 4.43, "RPBE": 3.17}, {"member": "50°", "note": "Its own record lists doubts.", "r²SCAN": 4.24, "r²SCAN+rVV10": 4.48, "PBEsol": 4.43, "RPBE": 3.17}], "agreement": {"margin": 0.1, "all methods": {"on_each_member's_sign": {"agree": 3, "disagree": 0}, "on_each_pair's_order": {"agree": 0, "disagree": 0, "too_close_to_tell": 3}}, "r²SCAN+rVV10 against r²SCAN": {"on_each_member's_sign": {"agree": 3, "disagree": 0}, "on_each_pair's_order": {"agree": 0, "disagree": 0, "too_close_to_tell": 3}, "mean_difference": 0.24, "mean_absolute_difference_as_percent_of_the_mean_size": 5.7, "mean_absolute_difference_in_changes_between_members_as_percent_of_their_mean_size": null}, "PBEsol against r²SCAN": {"on_each_member's_sign": {"agree": 3, "disagree": 0}, "on_each_pair's_order": {"agree": 0, "disagree": 0, "too_close_to_tell": 3}, "mean_difference": 0.19, "mean_absolute_difference_as_percent_of_the_mean_size": 4.5, "mean_absolute_difference_in_changes_between_members_as_percent_of_their_mean_size": null}, "RPBE against r²SCAN": {"on_each_member's_sign": {"agree": 3, "disagree": 0}, "on_each_pair's_order": {"agree": 0, "disagree": 0, "too_close_to_tell": 3}, "mean_difference": -1.07, "mean_absolute_difference_as_percent_of_the_mean_size": 25.2, "mean_absolute_difference_in_changes_between_members_as_percent_of_their_mean_size": null}}}]}